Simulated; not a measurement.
{"formula": "CaGa2Se4", "space_group": "I422", "property": "point defect", "of": {"defect": "interstitial Se"}, "method": {"name": "HSE06 supercell at one k-point, with the atoms held where r²SCAN+rVV10 left them after a search in PBEsol, and corrected for its size", "program": "VASP 6.6.1, with our DFT code for the band gap and the permittivities, and pydefect 0.10.1 for the correction"}, "notes": ["Charges from +2 to −2 were calculated, in a supercell of 56 atoms whose images lie 12.3 Å apart. There, at one mean-value k-point, away from Γ, VASP relaxed 17 defect structures with PBEsol, and then, with r²SCAN+rVV10, the best at each charge that the defect held. A relaxation stops, often at its first step in the second functional, once it is predicted to gain under 4 meV more in the first or 8 meV in the second, and that gain is counted. One that runs out of steps may have up to 50 meV left. The size correction (after Kumagai and Oba) uses a static permittivity of 11.6 to 18.2 by axis.", "The remaining notes are on the crystal's structure and ground state.", "The gap in r²SCAN+rVV10 is typically 20 to 30% too narrow, by our tests."], "caution": "Some of these results are doubtful; see the notes after them.", "values": {"host_band_gap_eV": 2.63, "stable_charges": [2, 1, 0, -1], "transition_levels": [{"charges": "+2/+1", "above_valence_band_eV": 1.34, "below_conduction_band_eV": 1.29}, {"charges": "+1/0", "above_valence_band_eV": 1.99, "below_conduction_band_eV": 0.64}, {"charges": "0/-1", "above_valence_band_eV": 2.32, "below_conduction_band_eV": 0.31}]}, "structure": {"cell": {"a": 7.487, "c": 6.196}, "sites": [["Ca", "2a", 0, 0, 0], ["Ga", "4c", 0, 0.5, 0], ["Se", "8j", 0.1749, 0.6749, 0.25]], "relaxed_in": "r²SCAN+rVV10", "starting_structure": "a calculated one from the Alexandria database"}, "ground_state": {"method": "r²SCAN+rVV10", "program": "our DFT code", "energy_above_hull_meV_per_atom": 34, "magnetic_order": "none"}, "notes_on_the_results": {"notes": ["VASP then ran HSE06 on five of the defect's structures and on the perfect cell, with the atoms held. Those are the states that were stable in r²SCAN or might become so, and the hybrid hasn't tested any other charge. The valence-band top is the perfect cell's highest level, moved by r²SCAN's step from its k-point to the true top, and the gap of 2.6 eV is HSE06's by our DFT code.", "As the Fermi level rises through the gap, the defect's charge goes from +2 to +1, then 0, then −1. (+2/+1) lies 1.34 eV above the valence-band top and 1.29 eV below the conduction-band bottom. (+1/0) lies 1.99 eV above the valence-band top and 0.64 eV below the conduction-band bottom. (0/−1) lies 2.32 eV above the valence-band top and 0.31 eV below the conduction-band bottom.", "Counting from the valence-band top, the study from r²SCAN+rVV10's energies, in the same gap, has (+2/+1) at 1.29 eV; (+1/0) at 1.95 eV; (0/−1) at 2.05 eV; (−1/−2) at 2.48 eV.", "At a charge of −1, with one unpaired electron and 71% of the atoms' spin on one Se, it has 2 Ca at 2.77 Å and 6 Se at 3.28 to 3.35 Å. At a charge of 0, it has 2 Se at 2.42 to 2.77 Å, 1 Ga at 2.64 Å and 1 Ca at 2.86 Å, and one Ca atom has moved 0.9 Å away from it. At a charge of +1, with one unpaired electron and 54% of the atoms' spin on one Se, it has 4 Se at 2.66 to 3.03 Å and 1 Ca at 2.89 Å, and one Ca atom has moved 3.0 Å away from it. At a charge of +2, it has 4 Se at 2.67 to 2.70 Å, and one Ca atom has moved 2.9 Å away from it.", "Each charge's spin was chosen at a k-point that splits degenerate levels, and in PBEsol unless another came close there, so a higher one may be the true one. Only its likeliest places were calculated, so a lower one may have been missed. At a charge of +1 and +2 it has pushed one Ca so far that it may have taken that atom's site, and left that atom as the interstitial. The two may then cost less apart. Only the nearest neighbours are listed, so longer bonds may be left out.", "HSE06 often makes so wide a gap too narrow, by a few tenths of an eV or, in the widest, by over 2 eV, so levels may lie further from one edge or both than is given, and one just inside the true gap may be missed.", "The remaining notes are on the crystal's structure and ground state.", "The crystal lies 34 meV per atom above another structure of this formula, a measured one (COD 1537523) in space group Fddd."], "on_the_method": {"known_error": "This sort of defect wasn't checked systematically, but donors' levels deeper than 0.1 eV were 0.3 eV from measured ones on average, and anion vacancies' 0.5 eV."}}, "run_times": {"this_property": ["Our DFT code, r²SCAN single point, 2 runs (7 atoms): 6 s (45 k-points) and 11 s (6×6×6 k-mesh) on 4 vCPUs (AMD EPYC).", "Our DFT code, r²SCAN single point with band energies, 4 runs (7 atoms): from 4 s (5×5×5 k-mesh, bands at 4 k-points) to 14 s (45 k-points, bands at 61 k-points) on 4 vCPUs (AMD EPYC), summing to 35 s.", "Our DFT code, HSE06 single point with band energies (7 atoms, 45 k-points, bands at 6 k-points): 69 s on 16 vCPUs (Intel Xeon).", "Our DFT code, r²SCAN DFPT Γ-point phonons, permittivity and Born charges with their ground state (7 atoms, 5×5×5 k-mesh, further k-points of its own for the field's response): 53 s on 16 vCPUs (Intel Xeon).", "pydefect, finite-size charge corrections, 19 runs: 2 to 4 s each on 4 vCPUs, summing to 44 s.", "Its runs, timed or not, include those on the perfect crystal, and the semilocal search for the defect's structures."]}}